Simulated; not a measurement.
{"formula": "Mo3N2Cl11", "space_group": "Pca2_1", "property": "magnetic ordering temperature, exchange couplings and magnons", "method": {"name": "r²SCAN+U+rVV10 (U = 2.7 eV on Mo) fit to collinear orders' energies, with a classical Monte Carlo", "program": "The DFT code and UppASD 6.0.2", "known_error": "On oxides and fluorides with a U it was mostly too low, and came within a quarter of the measured ordering temperature for 7 of 9 in our first test but only 1 of 11 in a second, where it gave 0.1 to 2 times the measured one, and it was far too high for a ferromagnetic iodide."}, "notes": ["These values belong to the calculated collinear order, which may well not be the real one, and another order would have others.", "The couplings are from the energies of collinear orders, with the relaxed crystal held. 11 runs were made, in cells of up to 128 atoms. The k-meshes have 4 to 8 points.", "The Curie–Weiss temperature is much rougher than an ordering temperature, and can have the wrong sign where couplings compete.", "A coupling's neighbours are the number of such pairs that an atom of its first site has, on average.", "With the same couplings, quantum spins S would have mean-field and Curie–Weiss temperatures (S + 1)/S times as large as these classical ones.", "With a U the couplings and magnons may still be too strong. Classical spins order too low, which can hide that in the temperature.", "An element's sites are numbered as they come in the structure.", "The remaining notes are on the crystal's structure and ground state.", "r²SCAN+U+rVV10 can choose the wrong magnetic order, or give one to a crystal that really has none.", "A U can give moments to a compound with one d electron that really has none, as it does the metal SrVO₃, and VO₂, whose ions really pair."], "caution": "Some of these results are doubtful; see the notes after them.", "values": {"curie_temperature_K": 1.6, "mean_field_temperature_K": 2.0, "curie_weiss_temperature_K": 2.0, "model_keeps_the_order": true, "magnon_bandwidth_meV": 1.8, "mean_spins_with_what_they_induce_μB": {"Mo1": 1.0}, "chief_couplings": [{"pair": "Mo1–Mo1", "distance_Å": 7.15, "neighbours": 2, "J_meV": 0.03}, {"pair": "Mo1–Mo1", "distance_Å": 7.59, "neighbours": 2, "J_meV": 0.09}, {"pair": "Mo1–Mo1", "distance_Å": 8.66, "neighbours": 2, "J_meV": 0.04}, {"pair": "Mo1–Mo1", "distance_Å": 9.0, "neighbours": 2, "J_meV": 0.07}, {"pair": "Mo1–Mo1", "distance_Å": 9.35, "neighbours": 2, "J_meV": 0.04}]}, "structure": {"cell": {"a": 12.552, "b": 9.875, "c": 13.436}, "sites": [["Mo", "4a", 0.0324, 0.1736, 0], ["Mo", "4a", 0.1814, 0.3797, 0.1881], ["Mo", "4a", 0.232, 0.7147, 0.6066], ["N", "4a", 0.1072, 0.2829, 0.114], ["N", "4a", 0.1161, 0.7598, 0.5559], ["Cl", "4a", 0.0079, 0.0181, 0.1228], ["Cl", "4a", 0.0266, 0.3774, 0.922], ["Cl", "4a", 0.0474, 0.9527, 0.3788], ["Cl", "4a", 0.0788, 0.5819, 0.1762], ["Cl", "4a", 0.1135, 0.3292, 0.3391], ["Cl", "4a", 0.1549, 0.7692, 0.9809], ["Cl", "4a", 0.1698, 0.249, 0.6999], ["Cl", "4a", 0.174, 0.5862, 0.7498], ["Cl", "4a", 0.1996, 0.111, 0.9502], ["Cl", "4a", 0.2293, 0.482, 0.5356], ["Cl", "4a", 0.2414, 0.8951, 0.2066]], "relaxed_in": "r²SCAN+U+rVV10 (U = 2.7 eV on Mo)", "starting_structure": "a measured one from the Crystallography Open Database"}, "ground_state": {"method": "r²SCAN+U+rVV10", "program": "dft", "energy_above_hull_meV_per_atom": 281, "magnetic_order": "ferromagnetic", "kind_of_order_is_decided_in_this_method": false}, "notes_on_the_results": {"notes": ["They are fitted to E = −Σ J e·e over pairs of unit vectors, so a positive J favours parallel spins. There are 5 couplings, out to 9.3 Å, which take in those of longer bonds. The fit misses the energies by 0.00 meV per spin, where those energies span 0.46 meV per spin.", "All of one atom's couplings add up to: Mo1 +0.53 meV.", "In the model this order is stable against every small turn, so no spiral, canting or other order lies lower.", "The order's stiffness depends on distant couplings, which stand in for all longer ones, so the Monte Carlo's figure is rough.", "The magnons are from linear spin-wave theory without anisotropy, and the stiffness D of ħω = Dq² is 12 meV Å², the geometric mean of three principal values that run from 10 to 15. That is an exchange stiffness A of 0.01 pJ/m. But the long waves depend too much on distant couplings for that to be given as a value.", "The remaining notes are on the crystal's structure and ground state.", "The magnetic order is undecided, since the lowest states are too close to rank with confidence. The spins lie 7.2 Å or more apart and hardly couple, so they would be paramagnetic at all but the lowest temperatures.", "The gap in r²SCAN+U+rVV10 may be too narrow, but a U on Mo or W can also open a gap in a crystal that is really a metal."]}, "run_times": {"this_property": ["r²SCAN+U+rVV10 single point, 11 runs (spin-polarised): from 43 s (64 atoms, 8 k-points) to 3.1 min (128 atoms, 4 k-points) on 16 vCPUs, summing to 19 min.", "UppASD, classical Heisenberg Monte Carlo temperature scan with the model's ground state and spin waves (4 spins and 20 couplings per cell, supercells of some thousands of spins): 22 s on 16 vCPUs (AMD EPYC).", "Together these used 5.1 vCPU-hours."]}}